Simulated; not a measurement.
{"formula": "C6H3F3", "space_group": "C2/c", "property": "spin–orbit splittings at the band edges", "method": {"name": "r²SCAN with spin–orbit coupling", "program": "dft", "known_error": "In our tests on 11 semiconductors with no atom heavier than tellurium, r²SCAN's split-off energies were typically 5% under the measured ones (in Carrier and Wei, arXiv:cond-mat/0403409), while its gaps are usually too narrow, and its spin splittings have had only one test against measurement (Sakano et al., arXiv:1205.3005)."}, "notes": ["The bands, and so the gap, were made self-consistent with spin–orbit coupling, with no atom moved.", "The crystal has an inversion, which with time reversal keeps every level twofold, so no band's spins are split.", "Coordinates of k are in the reciprocal axes of the conventional cell.", "The remaining notes are on the crystal's structure and ground state.", "In a crystal of molecules, the gap in r²SCAN+rVV10 was typically 35 to 45% narrower than by G₀W₀ in our tests."], "structure": {"cell": {"a": 7.315, "b": 11.351, "c": 6.574, "beta": 112.89}, "sites": [["C", "4e", 0, 0.0772, 0.25], ["C", "4e", 0, 0.8332, 0.25], ["C", "8f", 0.1761, 0.0151, 0.3071], ["C", "8f", 0.1789, 0.1066, 0.8077], ["H", "4e", 0, 0.738, 0.25], ["H", "8f", 0.1812, 0.3476, 0.1485], ["F", "4e", 0, 0.1949, 0.25], ["F", "8f", 0.1558, 0.4225, 0.6381]], "relaxed_in": "r²SCAN+rVV10", "starting_structure": "a measured one from the Crystallography Open Database"}, "values": {"r²SCAN_gap_without_the_coupling_eV": 4.74, "r²SCAN_gap_with_the_coupling_eV": 4.74, "valence_top_at": "zone-boundary point k = (0.5, 0.5, 0)", "conduction_bottom_at": "near k = (0.03, 0.02, 0.29)", "valence_spin_splitting_meV": 0, "valence_spin_splitting_coefficient_α_eV_Å": 0, "conduction_spin_splitting_meV": 0, "conduction_spin_splitting_coefficient_α_eV_Å": 0}, "ground_state": {"method": "r²SCAN+rVV10", "program": "dft", "energy_above_hull_meV_per_atom": 338, "magnetic_order": "none"}, "notes_on_the_results": {"notes": ["Without the coupling, the valence edge at the zone-boundary point k = (0.5, 0.5, 0) has three levels within 299 meV. With it, the second pair of levels there lies 269 meV lower than the first, and the third 299 meV lower. The closest fit to one threefold level has a split-off energy of under 1 meV. That doesn't count as a value, since unrelated levels can fit so small an energy by chance.", "Without the coupling, the conduction edge isn't a threefold level that lies clear of the other bands, so it gets no split-off energy.", "The remaining notes are on the crystal's structure and ground state.", "Its volume ends 10% smaller and its cell's c ends 7% shorter than in the measured structure from which it began. The calculation leaves out thermal and zero-point expansion."]}, "run_times": {"this_property": ["r²SCAN single point (24 atoms, 36 k-points): 9 s on 4 vCPUs (Intel Xeon).", "r²SCAN single point (24 atoms, 180 k-points): 9 s on 16 vCPUs (AMD EPYC).", "r²SCAN single point with band energies, 2 runs (24 atoms, 36 k-points): 7 s (bands at 41 k-points) and 9 s (bands at 99 k-points) on 16 vCPUs (AMD EPYC).", "r²SCAN+SOC single point with band energies (24 atoms, 36 k-points, with a search for the band edges over many further k-points): 13 s on 16 vCPUs (AMD EPYC).", "Together these used 11 vCPU-minutes."]}}